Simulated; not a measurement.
{"formula": "LaNiC2", "space_group": "Amm2", "property": "relaxed structure and ground state", "method": {"name": "revPBE", "program": "dft", "in_general": "The crystal is relaxed with density functional theory in a plane-wave PAW code, using revPBE, a GGA functional, with spin. DFT starts from a learned potential's guess (PET-MAD or PET-OMat) where that lies near the starting structure, and from the starting structure too where the guess goes far. A few collinear magnetic orders are tried wherever a moment survives, and the relaxation keeps the starting symmetry unless such an order lowers it. All this is at 0 K, for perfectly ordered crystals, without zero-point energy, spin–orbit coupling, a Hubbard U or long-range dispersion forces."}, "structure": {"cell": {"a": 4.023, "b": 4.59, "c": 6.174}, "sites": [["La", "2a", 0, 0, 0], ["Ni", "2b", 0.5, 0, 0.3872], ["C", "4e", 0.5, 0.1487, 0.6988]], "relaxed_in": "revPBE", "starting_structure": "a calculated one from the Materials Project", "before_relaxation": {"space_group": "Amm2", "cell": {"a": 3.997, "b": 4.539, "c": 6.119}, "sites": [["La", "2a", 0, 0, 0], ["Ni", "2b", 0.5, 0, 0.389], ["C", "4e", 0.5, 0.1496, 0.6991]]}}, "values": {"volume_Å3_per_atom": 14.25, "density_g_per_cm3": 6.46, "formation_energy_eV_per_atom": -0.232, "band_gap_eV": 0.0, "magnetic_order": "none"}, "notes_on_the_results": {"notes": ["Relaxed LaNiC₂: space group Amm2, 4 atoms in the primitive cell, 14.25 Å³ per atom, 6.46 g/cm³", "Neighbours: La has 8 C (4 at 2.82 and 4 at 2.85 Å), 6 Ni (2 at 3.12 and 4 at 3.13 Å) and 4 La at 3.85 Å. Ni has 4 C (2 at 1.99 and 2 at 2.04 Å) and 6 La (2 at 3.12 and 4 at 3.13 Å). C has 1 C at 1.37 Å, 2 Ni at 1.99 and 2.04 Å and 4 La (2 at 2.82 and 2 at 2.85 Å). The shortest Ni–Ni distance is 3.85 Å.", "Formation energy: −0.232 eV per atom, from double hcp La (space group P6_3/mmc), ferromagnetic fcc Ni (space group Fm-3m) and graphite (space group P6_3/mmc).", "Magnetism: no moments. No lower state came from starting with parallel or opposed spins.", "Band gap (revPBE): none, so it is a metal. The density of states at the Fermi level, averaged over about 0.1 eV, is 0.56 per eV per atom."]}, "run_times": {"this_calculation": ["revPBE single point, 10 runs: from 4 s (4 atoms, 576 k-points, light settings) to 12 s (8 atoms, 288 k-points, spin-polarised, light settings) on 4 vCPUs (AMD EPYC), summing to 76 s.", "revPBE relaxation (4 atoms, 640 k-points, 6 steps): 16 s on 4 vCPUs (AMD EPYC).", "revPBE relaxation (4 atoms, 4,032 k-points, 5 steps): 14 s on 16 vCPUs (AMD EPYC).", "revPBE single point with band energies (4 atoms, 800 k-points, bands at 581 k-points): 10 s on 4 vCPUs (AMD EPYC).", "Together these used 11 vCPU-minutes."]}}